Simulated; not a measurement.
{"step": "Ru(C6H6)(chd)* → Ru(C6H6)* + chd*", "covered_by": "CO*, 10 in the cell, or 5.9 a nm²", "abbreviations": {"chd": "1,3-cyclohexadiene, C6H8", "C6H6": "benzene, C6H6"}, "face": "Ru(10-15)", "about": "Part of a network of reactions for the thermal atomic layer deposition of Ru on itself. The slab was cut from the crystal at rev-vdW-DF2's lattice (a = 2.711, c = 4.276 Å), and is 7.2 Å thick, with its lowest 50% of atoms held. It has narrow (0001) terraces, between steps of both close-packed sorts. In rev-vdW-DF2's tests of this slab with Cl, CO and an adatom, a finer k-mesh than the energies' moved an energy of adsorption by up to 0.01 eV (0.6%), a wider cell (where the site was the same) by 0.01 eV (0.6%), and more held layers by 0.13 eV (7.0%), where the percentages are of those energies' mean size.", "method": "Plane-wave PAW DFT in our DFT code. rev-vdW-DF2 made the structures and vibrations, from starts that learned potentials proposed, and r²SCAN+rVV10, optB88-vdW and RPBE are single points on those structures. optB88-vdW is close kin to rev-vdW-DF2, so their agreement shows little. RPBE has no dispersion, so it binds large fragments too weakly, to the slab and to each other. A star marks what is adsorbed. Energies are electronic, with no zero-point energy unless they say so. PET-MAD ran with D3 dispersion. The slab is Ru100, with its lowest 50 atoms held, in a cell of 1.69 nm² by 25 Å, with a dipole correction. Its k-mesh is 2×2 shifted for structures and 2×2 shifted for energies, which are extrapolated from a Gaussian smearing of 0.2 eV. Each energy had a search for lower electronic states. rev-vdW-DF2's also tested for a magnet, and the other methods have spin only where it found one. In a bond or a structure the slab's atoms are marked (s) and the layer's (l), and z is from the slab's highest atom under the layer alone. Atoms count as bonded within 1.22 times the sum of their covalent radii plus 0.1 Å, and hollows of different stacking aren't told apart. Wavenumbers are with the slab held still, so by the reduced mass the stretch of a bond to one of its atoms is too low, by up to about half where that atom is much the lighter. The layer is held still too, so the stretch of a heavy atom's bond to one of its light atoms can be several times too low. The layer's copies are spectators, and whatever the equation names is added to them. Every structure has that same count, which stay whole on the slab but are arranged anew, and its energy is taken against the layer alone, as its own search arranged it, which needn't be the lowest way. What is added can squeeze the spectators into the rest of a small cell, which can cost more than on a wide face at this coverage. Only a metal atom that is added, bare or in a complex, may bond to spectators, and not if one of its ligands is their like. Any other bond to one counts as another species, and so as another step. Whether such a layer would form, or last at a process's temperature, isn't tested here. Each reactant and product is at its lowest found, in a cell of its own with the whole layer. But Ru(C6H6)(chd)* was sought by landing the free molecule, so a lower form may lie behind a barrier. A path may pass through such a form, and the values still count from the given one.", "the_layer_alone_in_rev-vdW-DF2": {"copies_by_their_bonds": {"C to 2 Ru": 10}}, "search": "The learned potential PET-MAD began 64 scans, tried tops in 224 further arrangements of the spectators, and refined the lowest. DFT tried 3 of its lowest paths, and a lower one may exist. Moves between sites, of the spectators too, are taken to be faster than the step.", "known_errors": ["Against 15 barriers of small molecules on Ru, Rh, Ir and NiAl, derived from measurements (three are those of functionals that match molecular beams, one of them RPBE), the mean absolute error was 0.41 eV (46% of the mean size) in rev-vdW-DF2, 0.50 (55%) in r²SCAN+rVV10, 0.35 (39%) in optB88-vdW and 0.16 (18%) in RPBE. On average rev-vdW-DF2 put the 7 from the gas 0.56 eV (77%) too low, the 5 splittings on the surface 0.29 eV (31%) too low and the 3 recombinations 0.28 eV (22%) too high. In rev-vdW-DF2, 29 differences between them of over 0.2 eV (0.87 on average) were 58% off, and 86% had the right sign. So rev-vdW-DF2 missed our pass mark (0.2 eV and 25%, with differences under 50% off and 85% right in sign). RPBE met it. Trends between faces are barely tested. No measured case had a halogen, a precursor or a large ligand, or was on Mo or a silicide.", "In all 26 whole reactions that were checked against tabulated enthalpies (of metal halides, carbonyls and RuO₄), all four methods put the way from the gaseous precursor to the film too far uphill, by a mean 1.6 to 1.9 eV a molecule (47% to 57% of the mean size). Their spread doesn't show this error, and how it's shared among the steps is unknown.", "That check is of clean faces. Among spectators only two values were checked, water's binding among O on Ru and CO's barrier to burning among O on Rh (with 0.44 of a layer, against the measured 0.5), and the mean absolute error was 0.18 eV (20% of the mean size) in rev-vdW-DF2, 0.33 (37%) in r²SCAN+rVV10, 0.18 (21%) in optB88-vdW and 0.27 (30%) in RPBE. These are too few for a pass.", "A lower arrangement may exist. A fragment that is no step's reactant has seldom had such a start.", "Of 161 random states and tops on covered faces, a search twice as long from another seed found one lower by over 0.1 eV for 29 (18%), by 1.12 eV at most, and only a higher one for 25. It found one for 1 of the 2 that had none.", "In 14 random cases with no spin in the narrower cells, VASP's r²SCAN+rVV10 gave the saddles' heights over their two ends within 0.008 eV of this program's on average (1.0% of their mean size), and 0.04 eV at worst."], "outcome": "The top is a saddle that was converged on DFT's forces, with a negative curvature along its mode. DFT relaxations from its two sides gave the structures before and after it. Those could stop at 0.05 eV/Å, so either may be a shelf and no true minimum. It's the highest point of a path of several stages, not all of which DFT followed. The reactants are still whole on both sides of this saddle, so it only changes how they're bound. A further search went on from there towards the products, and its top lies 1.27 eV lower in rev-vdW-DF2.", "top_above_the_reactants_eV": {"covered": {"rev-vdW-DF2": 1.63, "r²SCAN+rVV10": 1.65, "optB88-vdW": 1.96, "RPBE": 2.36, "range": "0.73 eV, 38% of their mean size (0.33 eV without RPBE)"}, "clean": {"rev-vdW-DF2": 0.35, "r²SCAN+rVV10": 0.41, "optB88-vdW": 0.22, "RPBE": 0.39}}, "top_above_the_free_molecule_eV": {"covered": {"rev-vdW-DF2": -2.31, "r²SCAN+rVV10": -2.96, "optB88-vdW": -1.88, "RPBE": 2.3, "range": "5.26 eV, 223% of their mean size (1.08 eV without RPBE)", "signs": "differ, but only by RPBE's"}, "clean": {"rev-vdW-DF2": -3.73, "r²SCAN+rVV10": -4.27, "optB88-vdW": -3.57, "RPBE": -0.64}}, "rise_of_the_top_from_the_clean_face_eV": {"rev-vdW-DF2": 1.42, "r²SCAN+rVV10": 1.31, "optB88-vdW": 1.69, "RPBE": 2.93, "range": "1.62 eV, 88% of their mean size (0.38 eV without RPBE)", "signs": "agree"}, "rates": {"about": "By transition-state theory, at kT/h over the highest in free energy of the top and the two sides, with no tunnelling, diffusion or count of equivalent paths. Where two fragments meet, a constant is per site, and is to be multiplied by both coverages. The adsorbate's atoms vibrate harmonically on a rigid slab, with imaginary modes and those under 50 cm⁻¹ raised to that, which understates the entropy of what is loosely bound. They leave out the layer's own vibrations and the entropy of its arrangements. The products apart have no energy here, so no rise to them is counted.", "°C": [200, 300, 400], "forward": {"rev-vdW-DF2_zero_point_change_to_the_top_eV": -0.07, "rev-vdW-DF2_prefactor_over_the_top_at_300_°C_per_s": "1.0e+13", "log10_rate_constant_per_s": {"rev-vdW-DF2": [-3.6, -0.7, 1.4], "r²SCAN+rVV10": [-3.9, -0.9, 1.2], "optB88-vdW": [-7.2, -3.6, -1.1], "RPBE": [-11.4, -7.1, -4.1], "range": [7.8, 6.4, 5.5], "range_without_RPBE": [3.6, 2.9, 2.5]}}, "from_the_gas": {"about": "Of an ideal gas that is trapped at every collision, and then either leaves or takes this step, on 15 sites a nm². It assumes a free way to where the path begins, which may be a ready hole in the layer, so the real chance may be orders of magnitude lower.", "collisions_per_site_and_s_at_10_Pa": [5000.0, 4600.0, 4200.0], "log10_chance_per_collision_if_the_way_in_is_free": {"rev-vdW-DF2": [0.0, 0.0, 0.0], "r²SCAN+rVV10": [0.0, 0.0, 0.0], "optB88-vdW": [0.0, 0.0, 0.0], "RPBE": [-29.3, -25.2, -22.2], "range": [29.3, 25.2, 22.2], "range_without_RPBE": [0.0, 0.0, 0.0]}}}, "in_rev-vdW-DF2": {"apart": {"Ru(C6H6)(chd)*": "Ru to 5 Ru; C to 2 Ru (×2); H to 1 Ru; C to 1 Ru (×4)"}, "along_the_path": {"before": {"eV_against_the_top_on_the_structures_mesh": -0.16, "parting_Ru1–C4_Å": 2.18, "bonded": "Ru to 5 Ru; C to 2 Ru; H to 1 Ru; C to 1 Ru (×5)"}, "top": {"eV_against_the_top_on_the_structures_mesh": 0.0, "parting_Ru1–C4_Å": 2.16, "bonded": "Ru to 5 Ru; C to 1 Ru (×5); C to 2 Ru (×2); H to 1 Ru"}, "after": {"eV_against_the_top_on_the_structures_mesh": -0.86, "parting_Ru1–C4_Å": 2.23, "bonded": "Ru to 5 Ru; C to 2 Ru (×3); H to 1 Ru (×2); C to 1 Ru (×5)"}}, "at_the_top": {"bonds_to_the_slab_Å": {"Ru1–Ru(s)": [2.59, 2.61, 2.69, 2.7, 2.74], "C2–Ru(s)": [2.46], "C16–Ru(s)": [2.29, 2.44], "H17–Ru(s)": [2.0], "C18–Ru(s)": [2.28], "C20–Ru(s)": [2.2, 2.54], "C22–Ru(s)": [2.17], "C24–Ru(s)": [2.33], "C26–Ru(s)": [2.21]}, "own_bonds_Å": {"Ru1–C2": 2.49, "Ru1–C4": 2.16, "C2–C4": 1.45, "Ru1–C6": 2.19, "C4–C6": 1.42, "C6–C8": 1.52, "C8–C11": 1.54, "C2–C14": 1.39, "C11–C14": 1.5, "C16–C18": 1.44, "C18–C20": 1.47, "C20–C22": 1.44, "C22–C24": 1.43, "Ru1–C26": 2.46, "C16–C26": 1.5, "C24–C26": 1.46}, "bader_charge_e": -0.19, "bader_charges_e": {"Ru1": 0.26, "C2": -0.13, "C4": -0.1, "C6": -0.11, "C8": 0.04, "C11": 0.04, "C14": -0.08, "C16": -0.14, "C18": -0.1, "C20": -0.15, "C22": -0.09, "C24": -0.12, "C26": -0.16}, "work_function_eV": {"the_layer_alone": 6.59, "with_it": 5.09}, "wavenumbers_cm-1": "96i 73 85 97 114 118 129 137 147 180 208 236 265 286 319 326 373 398 448 509 519 531 543 548 558 690 734 770 784 794 809 811 820 822 843 868 874 899 909 924 956 975 990 1007 1018 1049 1076 1094 1095 1103 1115 1157 1207 1214 1255 1263 1282 1306 1315 1330 1364 1378 1404 1404 1413 1446 1487 2601 2626 2627 2862 2877 2910 2923 2968 2986 3013 3045 3046 3083 3108", "to_the_nearest_spectators_Å": ["H7–O(l) 2.39", "H17–C(l) 2.44", "H19–C(l) 2.66"], "structure_Å": "Ru1 0.00 0.00 0.63; C2 1.83 -1.18 1.84; H3 2.68 -1.81 1.46; C4 0.50 -1.75 1.79; H5 0.36 -2.76 1.40; C6 -0.52 -1.03 2.48; H7 -1.51 -1.47 2.50; C8 -0.15 -0.25 3.73; H9 -0.12 -0.98 4.56; H10 -0.95 0.46 3.99; C11 1.21 0.48 3.64; H12 1.77 0.34 4.58; H13 1.08 1.57 3.58; C14 2.10 -0.02 2.55; H15 3.12 0.39 2.51; C16 -2.03 2.73 0.68; H17 -2.86 2.03 0.96; C18 -2.43 4.11 0.79; H19 -3.50 4.32 0.99; C20 -1.51 5.11 1.33; H21 -1.95 6.04 1.73; C22 -0.25 4.68 1.89; H23 0.34 5.37 2.50; C24 0.17 3.32 1.75; H25 1.05 3.03 2.34; C26 -0.70 2.28 1.20; H27 -0.82 1.37 1.86; Ru(s) -0.79 1.28 -1.66; Ru(s) 0.51 -1.12 -1.65; Ru(s) -2.02 -0.97 -0.85; Ru(s) 1.03 2.36 -0.19; Ru(s) 2.46 -0.06 -0.26; Ru(s) -2.08 3.67 -1.41; Ru(s) -3.40 1.44 -0.88; Ru(s) -1.48 7.14 -0.19; Ru(s) -0.01 4.89 -0.26; O(l) -1.98 -3.81 2.62; C(l) -3.75 -0.12 1.71; C(l) -5.83 3.09 1.38"}}, "notes": ["The two faces' tops are bound in unlike ways, so their difference includes a change of path."], "doubts": ["The barrier to getting through the layer from the gas has no estimate here, and may be what limits this step.", "Some of these results are doubtful; see the notes after them."], "notes_on_the_results": {"doubts": ["Ru(C6H6)(chd)* has a ring that lies on the surface, and holds its Ru by only one carbon, so it's well on the way to splitting.", "Ru(C6H6)(chd)* on the clean face has a ring that lies on the slab, and holds its Ru by only one carbon, so it's well on the way to splitting.", "In rev-vdW-DF2 2 of 4 starts of Ru(C6H6)(chd)* on the clean face didn't stay as they were. The lowest of those became Ru(chd)* + C6H6*, 0.92 eV below the given state, which may be short-lived."]}, "run_times": ["a search for a fragment's layers with the learned potential PET-MAD (170 atoms): 7,143 s on 16 vCPUs (AMD EPYC).", "anneals by molecular dynamics, and relaxations with a learned potential, and not DFT (120 atoms): 60 s on one shared H100.", "relaxations with a learned potential, and not DFT (120 atoms): 2 s on one shared H100.", "rev-vdW-DF2 relaxation of a slab in our DFT code, 4 runs (120 atoms): 551 to 918 s each on 16 vCPUs (AMD EPYC, Intel Xeon).", "rev-vdW-DF2 single point on a slab in our DFT code, with a search for lower electronic states, 3 runs (120 to 147 atoms): 83 to 1,564 s each on 16 vCPUs (Intel Xeon).", "a search for a fragment's poses with the learned potential PET-MAD (127 atoms): 1,795 s on 16 vCPUs (AMD EPYC).", "a search for a step's saddles with the learned potential PET-MAD, 3 runs (127 to 147 atoms): 2,947 to 8,400 s each on 16 vCPUs (AMD EPYC).", "a search for a fragment's poses among spectators with the learned potential PET-MAD (147 atoms): 2,793 s on 16 vCPUs (AMD EPYC).", "rev-vdW-DF2 search for a saddle and its ends in our DFT code, with the learned potential PET-MAD choosing the steps, 2 runs (147 atoms): 8,039 to 18,375 s each on 16 vCPUs (AMD EPYC, Intel Xeon).", "r²SCAN+rVV10 single point on a slab in our DFT code, with a search for lower electronic states, 2 runs (120 to 147 atoms): 482 to 1,995 s each on 16 vCPUs (Intel Xeon).", "optB88-vdW single point on a slab in our DFT code, with a search for lower electronic states, 2 runs (120 to 147 atoms): 155 to 231 s each on 16 vCPUs (Intel Xeon).", "RPBE single point on a slab in our DFT code, with a search for lower electronic states, 2 runs (120 to 147 atoms): 59 s each on 16 vCPUs (AMD EPYC, Intel Xeon).", "rev-vdW-DF2 force constants of an adsorbate by finite differences in our DFT code, 5 runs (147 atoms): 1,211 to 2,894 s each on 16 vCPUs (AMD EPYC, Intel Xeon)."]}